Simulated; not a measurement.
{"formula": "Bi4V2O11", "space_group": "P-1", "property": "point defect", "of": {"defect": "Ni on V's site"}, "method": {"name": "HSE06 supercell at one k-point, with the atoms held where r²SCAN left them after a search in PBEsol, and corrected for its size, with a higher spin's energy counted from its closed shell's by a second code", "program": "VASP 6.6.1, with our DFT code for the band gap and the permittivities, our DFT code for the energy of a higher spin against its closed shell, and pydefect 0.10.1 for the correction", "known_error": "Twelve levels of V to Ni in five semiconductors, none an oxide or halide, lay 0.2 eV too near the valence band on average and up to 0.75. None of those checks against measurement had a state whose energy was counted from its closed shell's by a second code, as one is here."}, "notes": ["Charges from +3 to −3 were calculated, in a supercell of 68 atoms whose images lie 10.1 Å apart. There, at one mean-value k-point, away from Γ, VASP relaxed 38 defect structures with PBEsol, and then, with r²SCAN, the best at each charge that the defect held. A relaxation stops, often at its first step in the second functional, once it is predicted to gain under 4 meV more in the first or 8 meV in the second, and that gain is counted. One that runs out of steps may have up to 50 meV left. The size correction (after Kumagai and Oba) uses a static permittivity of 26 to 53 by axis.", "Where Ni has a partly filled d or f shell, its levels are less sure, since its structures and spins come from semilocal functionals, and a hybrid too can misplace such a shell.", "In such a compound of Bi and V, HSE06's gap may be too wide as well as too narrow, and the levels' depths err with it."], "caution": "Some of these results are doubtful; see the notes after them.", "structure": {"cell": {"a": 5.675, "b": 5.665, "c": 8.167, "alpha": 72.41, "beta": 86.84, "gamma": 85.68}, "sites": [["Bi", "2i", 0.2508, 0.4685, 0.6642], ["Bi", "2i", 0.2617, 0.085, 0.346], ["V", "2i", 0.2283, 0.7528, 0.0264], ["O", "1a", 0, 0, 0], ["O", "2i", 0.0168, 0.7629, 0.4939], ["O", "2i", 0.1142, 0.4876, 0.1516], ["O", "2i", 0.3386, 0.7291, 0.8324], ["O", "2i", 0.4376, 0.8053, 0.1438], ["O", "2i", 0.4877, 0.2574, 0.4879]], "relaxed_in": "r²SCAN", "starting_structure": "a calculated one from the Alexandria database"}, "values": {"host_band_gap_eV": 3.3, "stable_charges": [3, 2, 0, -2, -3], "further_charges_may_be_stable": true, "transition_levels": [{"charges": "+3/+2", "above_valence_band_eV": 0.56, "below_conduction_band_eV": 2.74}, {"charges": "+2/0", "above_valence_band_eV": 0.73, "below_conduction_band_eV": 2.57}, {"charges": "0/-2", "above_valence_band_eV": 1.43, "below_conduction_band_eV": 1.87}, {"charges": "-2/-3", "above_valence_band_eV": 1.45, "below_conduction_band_eV": 1.85}]}, "ground_state": {"method": "r²SCAN", "program": "our DFT code", "energy_above_hull_meV_per_atom": 11, "magnetic_order": "none"}, "notes_on_the_results": {"notes": ["VASP then ran HSE06 on seven of the defect's structures and on the perfect cell, with the atoms held. Those are the states that were stable in r²SCAN or might become so, with any other spin that lay lowest in PBEsol but that neither of the two could hold, and the hybrid hasn't tested any other charge. The valence-band top is the perfect cell's highest level, moved by r²SCAN's step from its k-point to the true top, and the gap of 3.3 eV is HSE06's by our DFT code. These values leave out spin–orbit coupling, which narrows the ground state's gap by 0.08 eV.", "As the Fermi level rises through the gap, the defect's charge goes from +3 to +2, then 0, then −2, then −3. (+3/+2) lies 0.56 eV above the valence-band top and 2.74 eV below the conduction-band bottom. (+2/0) lies 0.73 eV above the valence-band top and 2.57 eV below the conduction-band bottom. It takes more than one electron at once (negative U), and there the charge +1 lies 0.27 eV higher. (0/−2) lies 1.43 eV above the valence-band top and 1.87 eV below the conduction-band bottom. It takes more than one electron at once (negative U), and there the charge −1 lies 0.83 eV higher. (−2/−3) lies 1.45 eV above the valence-band top and 1.85 eV below the conduction-band bottom.", "At a charge of −3, with two unpaired electrons and 89% of the atoms' spin on one Ni, it has 4 O at 1.89 to 1.99 Å, where V had 4 O at 1.66 to 1.81 Å. At a charge of −2, with three unpaired electrons and 70% of the atoms' spin on one Ni, it has 4 O at 1.82 to 1.91 Å, where V had 4 O at 1.66 to 1.81 Å. At a charge of 0, with one unpaired electron and 76% of the atoms' spin on one Ni, it has 5 O at 1.82 to 1.96 Å, where V had 4 O at 1.66 to 1.81 Å, and lies 0.6 Å off the site, and one O atom has moved 1.0 Å off its site, and two O have formed a bond of 1.44 Å. At a charge of +2, with one unpaired electron and 75% of the atoms' spin on one Ni, it has 5 O at 1.80 to 1.98 Å, where V had 4 O at 1.66 to 1.81 Å, and lies 0.7 Å off the site, and 3 O atoms have moved 0.6 to 0.8 Å off their sites, and two O have formed a bond of 1.43 Å. At a charge of +3, with two unpaired electrons and 67% of the atoms' spin on one Ni and one O, it has 5 O at 1.76 to 1.96 Å, where V had 4 O at 1.66 to 1.81 Å, and lies 0.8 Å off the site, and 4 O atoms have moved 0.6 to 0.8 Å off their sites, and two O have formed a bond of 1.34 Å.", "Where a closed shell's last filled and first empty orbitals lay close in energy and were at least partly localised, our DFT code relaxed it in r²SCAN both without spin and as a triplet. For the charge of +3, where they lay 0.10 eV apart, the triplet was then relaxed in VASP too, and there it lies 0.58 eV lower than the closed shell, and so takes its place. Our DFT code then ran HSE06 on both spins, each held at its own structure in r²SCAN. The higher spin's energy is VASP's for the closed shell plus our DFT code's difference, and its atoms' spins are our DFT code's, by Hirshfeld's partition. In HSE06 the triplet at +3 is 1.36 eV lower than the closed shell, and takes its place. No state with opposed spins and no net moment was sought.", "At a charge of +3, HSE06 leaves a force of 1.3 eV/Å, net of any in the perfect cell, on an atom, so that state might gain up to some tenths of an eV by relaxing.", "No charge more positive than +3 was calculated, though it may reach one, so a level may be missing. Only the nearest neighbours are listed, so longer bonds may be left out.", "The remaining notes are on the crystal's structure and ground state.", "Such an estimate is often off by about 10 meV per atom. The estimate rests on a structure that a learned potential relaxed, and DFT didn't.", "Another structure of this formula, one from the Materials Project in space group P2_1/c, lies 5 meV per atom below the crystal.", "Without spin–orbit coupling, a wide gap in r²SCAN of an oxide of Bi is typically within about 10% of the measured edge of absorption."]}, "run_times": {"this_property": ["Our DFT code, r²SCAN single point (17 atoms, 48 k-points): 12 s on 4 vCPUs (AMD EPYC).", "Our DFT code, HSE06 single point with band energies (17 atoms, 48 k-points, bands at 2 k-points): 2.3 min on 16 vCPUs (AMD EPYC).", "Our DFT code, r²SCAN single point with band energies (17 atoms, 80 k-points, bands at 4 k-points): 10 s on 16 vCPUs (AMD EPYC).", "Our DFT code, r²SCAN DFPT Γ-point phonons, permittivity and Born charges with their ground state (17 atoms, 72 k-points, further k-points of its own for the field's response): 67 s on 16 vCPUs (AMD EPYC).", "Our DFT code, r²SCAN DFPT Γ-point phonons with their ground state (17 atoms, 280 k-points): 4.5 min on 16 vCPUs (AMD EPYC).", "pydefect, finite-size charge corrections, 51 runs: 2 to 6 s each on 4 vCPUs, summing to 2.0 min.", "Our DFT code, r²SCAN relaxation of a supercell's atoms, to compare its spins, 2 runs (68 atoms, 1 k-point): 7.2 min (7 steps) and 20 min (spin-polarised, 9 steps) on 4 vCPUs (Intel Xeon).", "Our DFT code, HSE06 single point of a supercell, to compare its spins, 2 runs (68 atoms, 1 k-point): 11 min and 19 min (spin-polarised) on 4 vCPUs (Intel Xeon).", "Its runs, timed or not, include those on the perfect crystal, and the semilocal search for the defect's structures."]}}